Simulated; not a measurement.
{"formula": "SnNbF6", "space_group": "C2/m", "property": "Bader charges", "method": {"name": "r²SCAN, with Bader's analysis of the density", "program": "our DFT code", "known_error": "In our tests on over 100 crystals, our DFT code's and VASP's mean charges of an element differed by 0.01 e in the median, and by about 0.3 e at most, in perchlorates, where our DFT code's match a calculation with all the electrons."}, "notes": ["A Bader charge is not an oxidation state: in a salt it's usually smaller, and in an alloy it also counts how the atoms share the space.", "Our own script averages the atoms' charges, and gives any maximum of the density on a bond between two like atoms of a non-metal or metalloid to those atoms.", "The values leave out spin–orbit coupling.", "The remaining notes are on the crystal's structure and ground state.", "r²SCAN can choose the wrong magnetic order, or give one to a crystal that really has none."], "caution": "The crystal's structure or ground state is in some doubt; see the notes after the results.", "values": {"mean_charges_e": {"Sn": 1.74, "Nb": 2.74, "F": -0.75}, "mean_basin_volumes_Å3": {"Sn": 20.8, "Nb": 10.7, "F": 17.3}}, "structure": {"cell": {"a": 9.697, "b": 6.296, "c": 5.795, "beta": 121.13}, "sites": [["Sn", "2a", 0, 0, 0], ["Nb", "2d", 0, 0.5, 0.5], ["F", "4i", 0.2825, 0, 0.1632], ["F", "8j", 0.0557, 0.2699, 0.3298]], "relaxed_in": "r²SCAN", "starting_structure": "a calculated one from the Alexandria database"}, "ground_state": {"method": "r²SCAN", "program": "our DFT code", "energy_above_hull_meV_per_atom": 99, "magnetic_order": "ferromagnetic", "kind_of_order_is_decided_in_this_method": false}, "notes_on_the_results": {"notes": ["The basins leave out 11% of the cell, where the density is under 0.001 electrons per bohr³.", "The remaining notes are on the crystal's structure and ground state.", "The crystal's relaxation began in space group Fm-3m with 8 atoms in the primitive cell, and didn't keep that symmetry.", "The magnetic order is undecided, since the lowest states are too close to rank with confidence.", "The gap depends on the order: in r²SCAN and on the same k-points, another state, with opposed spins and no net moment, has a gap that is 0.16 eV wider.", "Without a U, the gap in r²SCAN of a compound with moments on an open d shell can be several times too narrow."]}, "run_times": {"this_property": ["Our DFT code, r²SCAN single point with Bader charges (32 atoms, 72 k-points, spin-polarised): 77 s on 16 vCPUs (AMD EPYC)."]}}